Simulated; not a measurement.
{"formula": "Ta", "space_group": "Im-3m", "property": "the elastic constants, and the bulk, shear and Young's moduli, in HSE06", "method": {"name": "small strains in HSE06, starting from the crystal as relaxed in HSE06", "program": "dft", "run_in": "HSE06", "as_run": ["The DFT code strained the relaxed crystal in HSE06. Its stresses are corrected for a coarse k-mesh by runs of r²SCAN. r²SCAN has next to no gap there, so that correction is rough."], "in_general": "The crystal is relaxed in HSE06, with D3 dispersion if its ground state is in HSE06+D3 or has layers, chains or molecules, and strained slightly along each independent direction, in its magnetic order. Each cell's atoms are relaxed on a coarse k-mesh, and r²SCAN's change of stress on a fine one corrects for that, except in magnetic, correlated or nearly gapless insulators. The moduli are Hill's means at 0 K. The DFT code relaxes the crystal and each strained cell's atoms, and gives the stresses. Our own scripts combine them and fit the constants."}, "caution": "Some of these results are doubtful; see the notes after them.", "structure": {"cell": {"a": 3.306}, "sites": [["Ta", "2a", 0, 0, 0]], "relaxed_in": "HSE06", "starting_structure": "a measured one from the Crystallography Open Database"}, "values": {"bulk_modulus_in_HSE06_in_GPa": 204, "shear_modulus_in_HSE06_in_GPa": 69, "Young's_modulus_in_HSE06_in_GPa": 186}, "notes_on_the_results": {"notes": ["The DFT code strained the relaxed crystal in HSE06. Its stresses are corrected for a coarse k-mesh by runs of r²SCAN. r²SCAN has next to no gap there, so that correction is rough.", "Elastic constants in GPa (atoms relaxed under strains of about 2%): C₁₁ = 275, C₁₂ = 169, C₄₄ = 82.5.", "A polycrystal, by Hill's mean: bulk modulus 204 GPa, shear modulus 69.0 GPa, Young's modulus 186 GPa, Poisson's ratio 0.35.", "With 4,096 k-points on the coarse mesh in place of 2,744, the bulk and shear moduli are 209 and 71.5 GPa, and single strains' stiffnesses move by up to 5%.", "Held at the hybrid's lattice and not its own, and with its atoms relaxed, r²SCAN gives a bulk modulus of 203 GPa and a shear modulus of 66.3 GPa."], "on_the_method": {"caveats": ["With 4,096 k-points on the coarse mesh in place of 2,744, the bulk and shear moduli are 209 and 71.5 GPa, and single strains' stiffnesses move by up to 5%."]}}, "run_times": {"this_calculation": ["r²SCAN relaxation in a fixed cell for the elastic constants (1 atom, 28×28×28 k-mesh, 1 step): 5 s on 4 vCPUs (AMD EPYC).", "r²SCAN relaxation in a fixed cell for the elastic constants, 2 runs (1 atom, 28×28×28 k-mesh, 1 step): 8 to 10 s each on 16 vCPUs (Intel Xeon).", "HSE06 relaxation in a fixed cell for the elastic constants, 2 runs (1 atom, 14×14×14 k-mesh, 1 step): 28 to 29 s each on 16 vCPUs (AMD EPYC).", "r²SCAN single point for the elastic constants, 6 runs (1 atom): from 2 s (14×14×14 k-mesh) to 8 s (28×28×28 k-mesh) on 4 vCPUs, summing to 24 s.", "HSE06 single point for the elastic constants, 2 runs (1 atom, 16×16×16 k-mesh): 2.4 to 3.4 min each on 16 vCPUs.", "Together these used 1.9 vCPU-hours."]}}